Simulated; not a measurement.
{"formula": "Sr3Zn2In3", "space_group": "Cmcm", "property": "electric field gradients and quadrupole couplings", "method": {"name": "r²SCAN", "program": "dft", "known_error": "In our tests on 74 crystals, 83 quadrupole couplings of various elements lay typically 10% from the measured ones, and within 25% four times in five, though small ones can be far off."}, "notes": ["The gradients are for atoms at rest. Vzz is the tensor's principal value of largest size. A coupling is the size of eQVzz/h, for the isotope's tabulated quadrupole moment Q (Stone, IAEA, INDC(NDS)-0833, 2021). A site's number counts its element's sites in the structure's order.", "Spin–orbit coupling is left out, which can move the gradients at and beside In. In our tests it moved some heavy elements' by next to nothing, and Bi's in Bi₂Se₃ by over half."], "caution": "Some of these results are doubtful; see the notes after them.", "structure": {"cell": {"a": 4.803, "b": 11.713, "c": 16.413}, "sites": [["Sr", "4c", 0, 0.1222, 0.25], ["Sr", "8f", 0, 0.4072, 0.1067], ["Zn", "8f", 0, 0.297, 0.6004], ["In", "4c", 0, 0.8274, 0.25], ["In", "8f", 0, 0.1218, 0.0383]], "relaxed_in": "r²SCAN", "starting_structure": "a calculated one from the Alexandria database"}, "values": {"sites": {"Sr1": {"Vzz_1e21_V_per_m2": 1.94, "asymmetry": 0.29, "isotope": "87Sr", "quadrupole_coupling_size_MHz": 14.3, "highest_NQR_line_MHz": 2.37}, "Sr2": {"Vzz_1e21_V_per_m2": 2.7, "asymmetry": 0.02, "isotope": "87Sr", "quadrupole_coupling_size_MHz": 19.9, "highest_NQR_line_MHz": 3.32}, "Zn": {"Vzz_1e21_V_per_m2": 3.33, "asymmetry": 0.03, "isotope": "67Zn", "quadrupole_coupling_size_MHz": 9.82, "highest_NQR_line_MHz": 2.95}, "In1": {"Vzz_1e21_V_per_m2": -5.55, "asymmetry": 0.74, "Vzz_axis": "along b", "isotope": "115In", "quadrupole_coupling_size_MHz": 104, "highest_NQR_line_MHz": 16.5}, "In2": {"Vzz_1e21_V_per_m2": 8.73, "asymmetry": 0.7, "Vzz_axis": "at 79° to its shortest bond (to Zn)", "isotope": "115In", "quadrupole_coupling_size_MHz": 163, "highest_NQR_line_MHz": 26.1}}}, "ground_state": {"method": "r²SCAN", "program": "dft", "energy_above_hull_meV_per_atom": 23, "magnetic_order": "none"}, "notes_on_the_results": {"notes": ["At In1, a coarser mesh of k-points changes the gradient by 8%.", "By Löwdin's projections, In1's p orbital along the axis of Vzz holds 0.98 electrons, and the two across it 0.87 each on average; In2's p orbital along the axis of Vzz holds 0.77 electrons, and the two across it 0.92 each on average. These counts move charge from anions to cations, so they compare only between sites with like neighbours, and to about 0.03 electron. In our tests an imbalance of under 0.2 electron followed the gradient poorly.", "At Sr1, Sr2 and Zn, a coarser mesh of k-points may change the gradient by up to a quarter, or by 0.04 × 10²¹ V/m² where it is small."]}, "run_times": {"this_property": ["r²SCAN single point with electric field gradients, 2 runs (16 atoms): 19 s (240 k-points) and 29 s (480 k-points) on 16 vCPUs (AMD EPYC).", "r²SCAN single point (16 atoms, 240 k-points): 25 s on 16 vCPUs (AMD EPYC).", "Together these used 19 vCPU-minutes."]}}